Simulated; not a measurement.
{"material": "amorphous Zr₆₅Cu₃₅", "nominal_atomic_percent": {"Cu": 35.0, "Zr": 65.0}, "how_its_cells_were_made": "The learned potential PET-MAD-S 1.6 cooled 6 melts of about 99 atoms (starting temperature 1800 to 2100 K) at 14 to 16 K/ps, with its pressure corrected to DFT's, to 45% of their starting temperature, and then to 300 K in a few ps. VASP, in r²SCAN at one k-point, without spin, then relaxed each glass's atoms and volume at 0 K. So fast a quench leaves more disorder than a real glass has, and the composition may really crystallise or unmix.", "cell": "Number 1 of 5. One cell's values scatter about the glass's.", "atoms_in_the_cell": {"Cu": 34, "Zr": 63}, "structure": {"method": "A learned potential's quench, relaxed in r²SCAN by VASP.", "cubic_cell_side_angstrom": 12.28, "positions_angstrom": {"Cu": [[7.66, 7.27, 6.39], [6.72, 11.51, 9.04], [7.04, 7.47, 2.82], [7.52, 1.93, 8.6], [4.93, 7.68, 9.83], [11.18, 11.33, 10.87], [5.59, 3.52, 8.86], [1.41, 7.65, 1.78], [1.03, 2.37, 12.17], [10.85, 1.29, 11.82], [2.91, 0.66, 12.22], [9.98, 5.05, 3.63], [11.6, 11.38, 8.37], [9.82, 2.53, 9.78], [6.79, 3.25, 0.43], [4.32, 2.72, 0.57], [2.55, 8.68, 10.14], [0.71, 6.36, 8.31], [4.19, 10.34, 8.98], [0.25, 0.55, 6.55], [10.14, 7.15, 7.43], [8.41, 1.63, 11.55], [1.38, 4.84, 3.4], [0.88, 4.22, 10.52], [7.36, 11.64, 11.38], [0.13, 7.69, 6.42], [6.68, 0.75, 1.0], [2.33, 1.35, 7.51], [10.1, 12.24, 6.37], [3.74, 3.4, 7.08], [0.22, 6.93, 4.03], [3.18, 0.22, 9.76], [3.03, 6.62, 3.07], [6.49, 9.51, 10.28]], "Zr": [[7.12, 9.49, 4.63], [11.74, 8.82, 9.06], [2.08, 8.78, 4.59], [1.75, 11.82, 4.27], [9.11, 2.62, 4.8], [4.88, 7.5, 5.07], [11.81, 9.16, 0.08], [9.67, 11.51, 0.86], [4.53, 10.68, 5.47], [10.67, 2.39, 7.35], [9.01, 9.54, 10.91], [6.44, 2.78, 6.08], [6.02, 9.08, 7.61], [11.9, 9.64, 2.92], [4.9, 0.76, 7.92], [9.06, 9.65, 7.42], [7.3, 5.25, 4.43], [1.14, 2.77, 5.21], [8.51, 5.17, 1.32], [7.52, 12.07, 6.49], [7.96, 4.21, 10.39], [4.36, 12.13, 2.31], [4.14, 4.46, 4.45], [11.79, 3.14, 2.36], [3.06, 5.74, 9.56], [7.77, 7.08, 9.13], [2.92, 8.11, 7.59], [5.25, 5.0, 11.25], [7.06, 0.24, 3.75], [11.56, 6.19, 1.65], [5.3, 5.59, 1.89], [9.26, 0.01, 9.34], [9.44, 10.68, 3.96], [11.25, 0.77, 3.94], [3.57, 7.49, 0.1], [11.4, 5.0, 5.94], [5.77, 1.46, 10.83], [4.08, 1.34, 4.97], [8.97, 2.07, 1.87], [1.43, 10.93, 10.7], [2.19, 5.84, 5.9], [4.7, 8.94, 2.52], [11.7, 10.16, 5.94], [10.84, 3.89, 11.92], [7.02, 10.35, 1.35], [5.32, 5.73, 7.38], [9.9, 7.61, 4.72], [1.21, 3.73, 7.93], [6.75, 7.53, 12.17], [0.25, 1.36, 9.62], [8.52, 4.71, 7.23], [9.94, 6.8, 11.25], [2.46, 2.17, 2.56], [2.23, 10.16, 1.41], [4.57, 10.71, 11.61], [9.23, 8.29, 1.67], [10.8, 5.06, 9.07], [0.35, 0.13, 1.15], [5.87, 2.74, 2.91], [0.74, 6.79, 11.12], [2.03, 10.95, 7.52], [2.32, 4.72, 0.71], [3.15, 2.75, 10.13]]}}, "density": {"method": "The volume that VASP's r²SCAN gave after the learned potential's quench.", "known_error": "Against 31 measured amorphous metals it was 3% high on average, and its root-mean-square error in a change was 9%.", "g_per_cm3": 7.09}, "resistivity": {"method": "Calculated by the Kubo–Greenwood formula, in r²SCAN without spin, by our plane-wave PAW DFT code, at 500 eV on a shifted 3×3×3 mesh. The formula's delta function is broadened to a half-width of 0.1 eV at 1/e of its height. The conductivity is averaged over the axes. The structure is VASP's relaxed one, with no thermal motion, so the temperature enters only by the Fermi function. Spin–orbit coupling, localisation beyond the cell, and a real sample's impurities, voids and surfaces are left out.", "known_error": "It narrowly missed our bar on 93 measured amorphous metals with under 40% of Mn, Fe and Co. It was about 10% low on average, and the root-mean-square error of the logarithm was 26% (32% among films), against 53% for one constant. By a split made afterwards, the 71 that are based on transition metals give 21% against 28%, with 83% of clearly different pairs in the right order, where our bar is 85%. All ten that measure over 300 µΩ cm came out at 0.4 to 0.7 of that. Only one of the 93 held nitrogen, and none was a boride or phosphide of an early transition metal.", "at_300_k_microohm_cm": 151.0, "at_other_broadenings_microohm_cm": {"0.05 eV": 154.0, "0.2 eV": 149.0, "0.4 eV": 145.0}, "notes_on_the_results": {"cautions": ["Among the checked alloys that were calculated at 100 to 200 µΩ cm, one constant did as well as this method (22%), so a small difference from another such alloy may not be real."]}}, "density_of_states": {"method": "Our sums over the same levels, in r²SCAN without spin, by our plane-wave PAW DFT code, each broadened by exp(−x²/s²) with s = 0.15 eV, and counting both spins.", "known_error": "It wasn't checked against measurements. A measured Sommerfeld coefficient is larger than the bare one, by the electrons' coupling to vibrations and spins.", "at_the_fermi_level_per_ev_and_atom": 0.95}, "run_times": ["r²SCAN ground state and Kubo–Greenwood sums in our DFT code (97 atoms): 365 s on 16 vCPUs (AMD EPYC)."]}